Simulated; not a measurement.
{"formula": "PbCd2Cl6", "space_group": "P-31m", "property": "orbital make-up of the electronic states", "method": {"name": "r²SCAN+rVV10, with Löwdin's projections of the states", "program": "our DFT code", "known_error": "In our tests on 61 crystals, our DFT code and VASP agreed within 0.05 eV on a centre and 1 point on a share nine times in ten, but another choice of orbitals often changes a share by 10 to 60% of itself, and typically moves a centre by 0.1 eV, or by 0.3 for an early metal's d and 0.7 for a metal's p."}, "notes": ["Our DFT code projects the states on free atoms' orbitals, made orthogonal by Löwdin's method, and our own script averages over energy, so counts and shares are approximate.", "A shell's centre is the mean energy of the middle 80% of its filled states, over all its element's atoms, and its marks are the means around their 10% and 90% points. Its count includes its share of the bonds, so a formally empty shell has one too.", "In our tests against measurement (in arXiv:1505.05245 and arXiv:2007.11150), r²SCAN put the d states of Zn and Cd 1.6 to 3.2 eV too high.", "Energies are from the valence-band top, and states are counted down to −17 eV. A shell may have gaps between its marks, so its centre is a mean and needn't be a level. Weight in a distant band can pull a mark far out, and the centre too.", "The shares of the highest filled and the lowest empty state are means over any states that are degenerate with them. Those within 0.3 eV can differ, since a flatter band nearby can outweigh that state.", "These states are calculated without spin–orbit coupling, which would split Pb 6p.", "The remaining notes are on the crystal's structure and ground state.", "Without spin–orbit coupling, the gap in r²SCAN+rVV10 of a halide of Tl or Pb is typically about 10% too narrow.", "With spin–orbit coupling a gap in r²SCAN+rVV10 is usually too narrow, so it needn't be nearer the real one than the gap without."], "caution": "Some of these results are doubtful; see the notes after them.", "structure": {"cell": {"a": 6.725, "c": 6.178}, "sites": [["Pb", "1a", 0, 0, 0], ["Cd", "2d", "1/3", "2/3", 0.5], ["Cl", "6k", 0.3577, 0, 0.26]], "relaxed_in": "r²SCAN+rVV10", "starting_structure": "a calculated one from the Alexandria database"}, "values": {"filled_shells": {"Pb 6s": {"electrons_per_atom": 2.0, "centre_eV": -5.86, "lower_mark_eV": -7.9, "upper_mark_eV": -0.4}, "Pb 6p": {"electrons_per_atom": 1.2, "centre_eV": null, "lower_mark_eV": null, "upper_mark_eV": -1.5}, "Cd 4d": {"electrons_per_atom": 10.0, "centre_eV": -6.9, "lower_mark_eV": -7.2, "upper_mark_eV": -6.3}, "Cl 3p": {"electrons_per_atom": 5.6, "centre_eV": -1.8, "lower_mark_eV": -3.8, "upper_mark_eV": -0.7}}, "shares_within_0.3_eV_of_the_valence_band_top_percent": {"Cl 3p": 79, "Pb 6s": 16, "Cd 4d": 3, "the rest": 1}, "shares_within_0.3_eV_of_the_conduction_band_bottom_percent": {"Pb 6p": 42, "Cl 3p": 13, "the rest": 45}, "shares_of_the_highest_filled_state_percent": {"Cl 3p": 78, "Pb 6s": 18, "Cd 4d": 3, "the rest": 1}, "shares_of_the_lowest_empty_state_percent": {"Pb 6p": 41, "Cl 3p": 12, "the rest": 47}}, "ground_state": {"method": "r²SCAN+rVV10", "program": "our DFT code", "energy_above_hull_meV_per_atom": 25, "magnetic_order": "none"}, "notes_on_the_results": {"notes": ["Part of Pb 6p lies far down, among the s bands, which pull its lower mark down to −14.2 eV, and can pull its centre too, which comes out at −4.67 eV, so neither is given as a value.", "The rest of the states lies in shells that aren't named, such as most elements' outer s, or in no orbital, as between the atoms. At the conduction-band bottom it is so large that the named shells are a poor description. Most metals' empty p shells aren't projected on, so their neighbours' counts and shares take in part of that weight."]}, "run_times": {"this_property": ["Our DFT code, r²SCAN+rVV10 single point with density of states (9 atoms, 100 k-points, 900-point k-mesh for the density of states): 16 s on 16 vCPUs (Intel Xeon)."]}}